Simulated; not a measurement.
{"formula": "Tl2Pu2Br7", "space_group": "Cmmm", "property": "relaxed structure and formation energy", "method": {"name": "r²SCAN+U (U = 1 eV on Pu)", "program": "dft", "known_error": "On 18 oxides and halides of Np and Pu in our tests, each left out of the fit of its elements' energies, it missed measured formation enthalpies by 0.04 eV per atom on average, but, partly against estimated enthalpies, it put some halides 0.05 to 0.27 too low."}, "notes": ["A learned potential took the relaxation's first steps, and DFT finished it. No distortion of lower symmetry was looked for, except any that an order of spins or orbitals brings, so the crystal may be unstable against one.", "The values with spin–orbit coupling rest on a further run, with no atom moved and the spins started along c. All the others leave it out.", "The hull is built from a list of measured and predicted phases of these elements, in the same method. Most of those were relaxed by a learned potential and then loosely by DFT, which in a few left the potential's cell as it was.", "The energies of the metals with a U, and of O₂, F₂ and Cl₂, each have a shift that is fitted to measured formation enthalpies.", "The density takes Pu's mass number as 244.", "A label such as Br1 counts that element's sites, in the structure's order.", "The formation energy is relative to hcp Tl, Pu's fitted energy and solid Br₂.", "Our list of phases has no other structure of this formula, so none was compared.", "The moments on plutonium are the spins alone, without the orbital moment, which opposes the spin and is usually as large or larger. The real moments on plutonium, and their order, may be quite different, and in many such metals they vanish. With five 5f electrons plutonium's real moment is about 1 μB at most, and with six it is zero, so a larger spin here doesn't mean a larger real moment.", "Plutonium has no stable isotope, so this crystal is radioactive.", "The formation energy isn't corrected for spin–orbit coupling.", "r²SCAN+U can choose the wrong magnetic order, or give one to a crystal that really has none."], "caution": "Some of these results are doubtful; see the notes after them.", "values": {"formation_energy_eV_per_atom": -1.621, "energy_above_hull_meV_per_atom": 27, "band_gap_eV": 0.0, "states_at_fermi_level_per_eV_per_atom": 0.77, "unenhanced_sommerfeld_coefficient_mJ_per_K2_per_mol_of_atoms": 1.81, "density_g_per_cm3": 6.13, "volume_Å3_per_atom": 35.86, "magnetic_order": "ferromagnetic", "kind_of_order_is_decided_in_this_method": false, "net_moment_μB_per_formula_unit": 11.0, "band_gap_with_spin_orbit_eV": 0.0, "states_at_fermi_level_with_spin_orbit_per_eV_per_atom": 0.86, "dimensions_of_bonding": 3, "is_polar": false, "nearest_neighbours_Å": {"Pu–Br": 3.01, "Tl–Br": 3.23}, "neighbours": {"Tl": "6 Br (2 at 3.23 and 4 at 3.39 Å)", "Pu": "7 Br (4 at 3.01, 2 at 3.07 and 1 at 3.10 Å)", "Br1": "2 Pu at 3.10 Å (180° apart)", "Br2": "2 Pu at 3.07 Å and 2 Tl at 3.23 Å", "Br3": "2 Pu at 3.01 Å (103° apart) and 2 Tl at 3.39 Å"}, "lowest_mixture_of_other_formulas": [{"formula": "Tl2PuBr5", "space_group": "Pnma", "share_of_atoms": 0.582, "formation_energy_eV_per_atom": -1.531, "structure_is_from": "Alexandria"}, {"formula": "Pu2Br5", "space_group": "P2_1/m", "share_of_atoms": 0.382, "formation_energy_eV_per_atom": -1.983, "structure_is_by_analogy": true}, {"formula": "Tl", "share_of_atoms": 0.036}], "energy_above_that_mixture_meV_per_atom": 27}, "structure": {"cell": {"a": 9.315, "b": 11.177, "c": 7.578}, "sites": [["Tl", "4g", 0.2734, 0, 0], ["Pu", "4j", 0, 0.2229, 0.5], ["Br", "2c", 0.5, 0, 0.5], ["Br", "4k", 0, 0, 0.263], ["Br", "8m", 0.25, 0.25, 0.2515]], "relaxed_in": "r²SCAN+U (U = 1 eV on Pu)", "before_relaxation": {"source": "a calculated one from the Alexandria database", "space_group": "Cmmm", "cell": {"a": 9.294, "b": 11.14, "c": 7.661}, "sites": [["Tl", "4g", 0.2721, 0, 0], ["Pu", "4j", 0, 0.2233, 0.5], ["Br", "2c", 0.5, 0, 0.5], ["Br", "4k", 0, 0, 0.2678], ["Br", "8m", 0.25, 0.25, 0.2546]]}}, "notes_on_the_results": {"notes": ["The states at the Fermi level are averaged over about 0.1 eV. Its bands overlap so little that this average may be what gives it most of them, so they and the Sommerfeld coefficient are only rough.", "Through its 6 Br, Tl shares edges with 3 Tl and 4 Pu, and corners with 4 Pu. Through its 7 Br, Pu shares edges with 4 Tl and 3 Pu, and corners with 4 Tl and 1 Pu.", "The magnetic order is undecided, since the lowest states are too close to rank with confidence.", "Occupations of the f shells' natural orbitals, out of 1 for each spin, with U = 1 eV on Pu: Pu, majority 1.00 × 4, 0.99, 0.52, 0.05 and minority 0.03, 0.01 × 6. These 5f orbitals are found without spin–orbit coupling, which would mix them, so the real states are combinations of them.", "The electrons with a U may settle in several states, and this is the lowest that a search found in this cell.", "Any gap is under 0.05 eV, as the valence and conduction bands touch or nearly do. They are at most 0.01 eV apart.", "The crystal comes out as a metal with its U, which suits insulators: a U favours moments, and an order of charges or orbitals that would open a gap can be missed."]}, "run_times": {"relaxation_and_ground_state": ["The learned potential PET-OMat, first guess at the structure, which DFT may not use (11 atoms): 6 s on 4 vCPUs (AMD EPYC).", "r²SCAN+U single point, 8 runs (11 atoms, spin-polarised): from 30 s (16 k-points, light settings) to 73 s (36 k-points) on 4 vCPUs (Intel Xeon), summing to 6.8 min.", "r²SCAN+U single point, 11 runs (spin-polarised, light settings): from 13 s (22 atoms, 30 k-points) to 57 min (44 atoms, 16 k-points) on 16 vCPUs, summing to 62 min.", "r²SCAN+U search for the lowest filling of the orbitals, 2 runs (11 atoms, 8 k-points, spin-polarised, light settings): 24 to 27 s each on 4 vCPUs (Intel Xeon).", "r²SCAN+U relaxation, 4 runs (spin-polarised): from 73 s (11 atoms, 256 k-points, 2 steps) to 3.2 min (11 atoms, 96 k-points, 8 steps) on 16 vCPUs (Intel Xeon), summing to 9.9 min.", "r²SCAN+U single point with band energies, 2 runs (11 atoms, 256 k-points, spin-polarised): 72 s (bands at 120 k-points) and 82 s (bands at 12 k-points) on 16 vCPUs (Intel Xeon).", "r²SCAN+U single point with density of states (11 atoms, 48 k-points, 384-point k-mesh for the density of states, spin-polarised): 34 s on 16 vCPUs (Intel Xeon).", "r²SCAN+U+SOC single point with density of states (11 atoms, 48 k-points, 384-point k-mesh for the density of states): 3.6 min on 16 vCPUs (Intel Xeon).", "Together these used 22 vCPU-hours."]}}